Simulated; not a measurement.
{"fragment": "PtF", "formula": "PtF", "face": "PtSi(011)", "about": "Part of a network of reactions for the thermal atomic layer deposition of PtSi on itself. The slab was cut from the crystal at rev-vdW-DF2's lattice (a = 5.657, b = 3.626, c = 5.967 Å), and is 8.2 Å thick, with its lowest 50% of atoms held and Si outermost. In rev-vdW-DF2 it had the lowest surface energy of 37 endings of 9 low-index faces that aren't polar, each in its smallest cell, at chemical potentials midway between those of the film's equilibria with its two neighbouring solids. In rev-vdW-DF2's tests of this slab with Cl, CO and an adatom, a finer k-mesh than the energies' moved an energy of adsorption by up to 0.02 eV (1.4%), and more held layers by 0.11 eV (9.7%), where the percentages are of those energies' mean size.", "method": "Plane-wave PAW DFT. rev-vdW-DF2 made the structures and vibrations, from starts that learned potentials proposed, and r²SCAN+rVV10, optB88-vdW and RPBE are single points on those structures. optB88-vdW is close kin to rev-vdW-DF2, so their agreement shows little, and RPBE has no dispersion, so it binds large fragments too weakly. A star marks what is adsorbed. Each fragment is alone in its cell on a clean face, where a film that grows is crowded and rough. Energies are electronic, with no zero-point energy unless they say so. The slab is Pt48Si48, with its lowest 48 atoms held, in a cell of 1.58 nm² by 25 Å, with a dipole correction. Its k-mesh is 2×2 shifted for structures and 2×2 shifted for energies, which are extrapolated from a Gaussian smearing of 0.2 eV. Each energy had a search for lower electronic states. rev-vdW-DF2's also tested for a magnet, and the other methods have spin only where it found one. Free molecules and solids were relaxed in rev-vdW-DF2 too, in cells and meshes of their own, and each method has one cutoff for them and the slab. Atoms count as bonded within 1.22 times the sum of their covalent radii plus 0.1 Å, and hollows of different stacking aren't told apart. Wavenumbers are with the slab held still, so by the reduced mass the stretch of a bond to one of its atoms is too low, by up to about half where that atom is much the lighter.", "search": "The learned potential PET-MAD relaxed 40 starts, which were made by docking it at random sites. It then tried 16 changes to the lowest. Another learned potential relaxed 48 more starts. DFT relaxed 3 of the proposed structures.", "known_errors": ["Against 9 binding energies of H, O and small molecules on Ru, Rh and Ir, derived from measurements, the mean absolute error was 0.33 eV (29% of the mean size) in rev-vdW-DF2, 0.49 (43%) in r²SCAN+rVV10, 0.33 (29%) in optB88-vdW and 0.29 (25%) in RPBE. In rev-vdW-DF2, all of them were too strong. RPBE's error is mostly that of NH₃ and two alkanes, which it binds too weakly or not at all. In rev-vdW-DF2, 7 differences between them of over 0.2 eV (0.61 on average) were 25% off, and 100% had the right sign. So rev-vdW-DF2 missed our pass mark (0.2 eV and 25%, with differences under 50% off and 85% right in sign). Trends between faces are barely tested. No measured case had a halogen, a precursor or a large ligand, or was on Mo or a compound.", "In all 26 whole reactions that were checked against tabulated enthalpies (of metal halides, carbonyls and RuO₄), all four methods put the way from the gaseous precursor to the film too far uphill, by a mean 1.6 to 1.9 eV a molecule (47% to 57% of the mean size). Their spread doesn't show this error, and how it's shared among the steps is unknown.", "A random 75 early fragments were searched again, about three times as hard and from another seed. In rev-vdW-DF2 that found a state over 0.1 eV lower (3% of a mean formation energy) in 6 of them, by at most 0.8 eV. The larger ones among them had had about 50 to 65 starts on PET-MAD, where later ones have 112."], "first_starts_that_became_something_else_on_PET-MAD": {"Pt* + F*": 20}, "formation_energy_eV": {"reaction": "Pt(solid) + HF(g) → PtF* + 0.5 H2(g)", "rev-vdW-DF2": 0.31, "r²SCAN+rVV10": 0.22, "optB88-vdW": 0.24, "RPBE": 0.08, "range": "0.23 eV, 108% of their mean size (0.09 eV without RPBE)", "signs": "agree"}, "in_rev-vdW-DF2": {"bonded": "Pt to 2 Pt and 2 Si", "bonds_to_the_slab_Å": {"Pt1–Si(s)": [2.29, 2.31], "Pt1–Pt(s)": [2.83, 2.93]}, "own_bonds_Å": {"Pt1–F2": 1.94}, "bader_charge_e": -0.98, "bader_charges_e": {"Pt1": -0.42, "F2": -0.57}, "work_function_eV": {"clean": 5.07, "with_it": 5.67}, "d_band_centre_of_the_bonded_atoms_when_clean_eV": -3.4, "largest_move_of_a_slab_atom_Å": 0.09, "wavenumbers_cm-1": "37 61 68 123 131 548", "poses_and_their_eV_above_it_on_the_structures_mesh": [["Pt to 2 Pt and 2 Si", 0.0], ["Pt to 3 Pt and 2 Si", 0.29]], "structure_Å": "Pt1 0.00 0.00 1.37; F2 -0.18 0.04 3.30; Pt(s) 1.18 -0.38 -1.17; Pt(s) -1.58 0.52 -1.04; Si(s) 0.45 1.76 -0.06; Si(s) -0.78 -1.64 -0.03"}, "doubts": ["Some of these results are doubtful; see the notes after them."], "notes_on_the_results": {"doubts": ["In DFT 1 of its 3 starts didn't stay whole, and the lowest of those became Pt* + F*, so this minimum may be a high and short-lived one, whose energy is no guide to how strongly the face binds it."]}, "run_times": ["a search for a fragment's poses with the learned potential PET-MAD (98 atoms): 154 s on 16 vCPUs (AMD EPYC).", "relaxations with a learned potential, and not DFT (98 atoms): 6 s on one shared H100.", "rev-vdW-DF2 relaxation of a slab, 4 runs (96 to 98 atoms): 43 to 616 s each on 16 vCPUs (AMD EPYC, Intel Xeon).", "rev-vdW-DF2 single point on a slab, with a search for lower electronic states, 3 runs (96 to 98 atoms): 25 to 495 s each on 16 vCPUs (AMD EPYC, Intel Xeon).", "r²SCAN+rVV10 single point on a slab, with a search for lower electronic states, 2 runs (96 to 98 atoms): 131 to 137 s each on 16 vCPUs (AMD EPYC).", "optB88-vdW single point on a slab, with a search for lower electronic states, 2 runs (96 to 98 atoms): 42 s each on 16 vCPUs (AMD EPYC).", "RPBE single point on a slab, with a search for lower electronic states, 2 runs (96 to 98 atoms): 25 to 30 s each on 16 vCPUs (AMD EPYC).", "rev-vdW-DF2 force constants of an adsorbate by finite differences in the DFT code (98 atoms): 812 s on 16 vCPUs (Intel Xeon)."]}